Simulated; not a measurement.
{"formula": "Y4Al5Si6", "space_group": "Cmc2_1", "property": "orbital make-up of the electronic states", "method": {"name": "r²SCAN, with Löwdin's projections of the states", "program": "our DFT code", "known_error": "In our tests on 61 crystals, our DFT code and VASP agreed within 0.05 eV on a centre and 1 point on a share nine times in ten, but another choice of orbitals often changes a share by 10 to 60% of itself, and typically moves a centre by 0.1 eV, or by 0.3 for an early metal's d and 0.7 for a metal's p."}, "notes": ["Our DFT code projects the states on free atoms' orbitals, made orthogonal by Löwdin's method, and our own script averages over energy, so counts and shares are approximate.", "A shell's centre is the mean energy of the middle 80% of its filled states, over all its element's atoms, and its marks are the means around their 10% and 90% points. Its count includes its share of the bonds, so a formally empty shell has one too.", "Energies are from the Fermi level, and states are counted down to −17 eV. A shell may have gaps between its marks, so its centre is a mean and needn't be a level. Weight in a distant band can pull a mark far out, and the centre too.", "Densities of states are of both spins, and are converged to about 5%, except beside narrow peaks and in dips. Those at the Fermi level are averaged over about 0.1 eV, so beside a steep edge they take in its tail.", "The rest of the states lies in shells that aren't named, such as most elements' outer s, or in no orbital, as between the atoms. Most metals' empty p shells aren't projected on, so their neighbours' counts and shares take in part of that weight.", "The d shell of Y is wide enough to take in part of the neighbours' states, so its weight in the filled states and at the Fermi level can be too high."], "values": {"filled_shells": {"Y 4d": {"electrons_per_atom": 2.3, "centre_eV": -2.8, "lower_mark_eV": -7.7, "upper_mark_eV": -0.3}, "Al 3p": {"electrons_per_atom": 2.0, "centre_eV": -4.88, "lower_mark_eV": -9.7, "upper_mark_eV": -1.3}, "Si 3p": {"electrons_per_atom": 3.1, "centre_eV": -3.5, "lower_mark_eV": -6.6, "upper_mark_eV": -1.4}}, "states_at_the_fermi_level_per_eV_per_atom": 0.38, "mean_states_per_eV_per_atom_in_ranges_from_the_fermi_level": {"−1.5 to 0 eV": 0.29, "−0.3 to 0 eV": 0.45, "0 to 0.3 eV": 0.32, "0 to 1.5 eV": 0.51}, "shares_at_the_fermi_level_percent": {"Y 4d": 45, "Si 3p": 19, "Al 3p": 18, "the rest": 19}, "states_at_the_fermi_level_per_eV_per_atom_of_its_element": {"Y 4d": 0.64, "Al 3p": 0.2, "Si 3p": 0.18}}, "structure": {"cell": {"a": 4.148, "b": 18.884, "c": 15.138}, "sites": [["Y", "4a", 0, 0.0142, 0], ["Y", "4a", 0, 0.0374, 0.2678], ["Y", "4a", 0, 0.1661, 0.8099], ["Y", "4a", 0, 0.1809, 0.4466], ["Al", "4a", 0, 0.1491, 0.1274], ["Al", "4a", 0, 0.3037, 0.1207], ["Al", "4a", 0, 0.3413, 0.7805], ["Al", "4a", 0, 0.3566, 0.4777], ["Al", "4a", 0, 0.4419, 0.1848], ["Si", "4a", 0, 0.1121, 0.6213], ["Si", "4a", 0, 0.2151, 0.9913], ["Si", "4a", 0, 0.2278, 0.2595], ["Si", "4a", 0, 0.4296, 0.6296], ["Si", "4a", 0, 0.4279, 0.9057], ["Si", "4a", 0, 0.4459, 0.3539]], "relaxed_in": "r²SCAN", "starting_structure": "a calculated one from the Alexandria database"}, "ground_state": {"method": "r²SCAN", "program": "our DFT code", "energy_above_hull_meV_per_atom": 84, "magnetic_order": "none"}, "notes_on_the_results": {"notes": ["Within 1.5 eV of the Fermi level the density of states, per eV and atom and averaged over about 0.1 eV, is highest (0.69) at +1.30 eV. Within 1.5 eV of the Fermi level it is lowest (0.13) at −1.00 eV."]}, "run_times": {"this_property": ["Our DFT code, r²SCAN single point with density of states (30 atoms, 243 k-points, 1,280-point k-mesh for the density of states): 8.9 min on 16 vCPUs (Intel Xeon)."]}}